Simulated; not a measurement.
{"formula": "RbBaAsS4", "space_group": "P2_1/m", "property": "electric field gradients and quadrupole couplings", "method": {"name": "r²SCAN+rVV10", "program": "dft", "known_error": "In our tests on 74 crystals, 83 quadrupole couplings of various elements lay typically 10% from the measured ones, and within 25% four times in five, though small ones can be far off."}, "notes": ["The gradients are for atoms at rest. Vzz is the tensor's principal value of largest size. A coupling is the size of eQVzz/h, for the isotope's tabulated quadrupole moment Q (Stone, IAEA, INDC(NDS)-0833, 2021). A site's number counts its element's sites in the structure's order.", "The remaining notes are on the crystal's structure and ground state.", "The gap in r²SCAN+rVV10 is typically 20 to 30% too narrow, by our tests."], "values": {"sites": {"Rb": {"Vzz_1e21_V_per_m2": -2.63, "asymmetry": 0.56, "isotope": "87Rb", "quadrupole_coupling_size_MHz": 8.49, "highest_NQR_line_MHz": 4.46}, "Ba": {"Vzz_1e21_V_per_m2": -7.53, "asymmetry": 0.02, "isotope": "137Ba", "quadrupole_coupling_size_MHz": 43.0, "highest_NQR_line_MHz": 21.5}, "As": {"Vzz_1e21_V_per_m2": 3.47, "asymmetry": 0.1, "Vzz_axis": "towards a neighbouring S", "isotope": "75As", "quadrupole_coupling_size_MHz": 26.1, "highest_NQR_line_MHz": 13.1}, "S1": {"Vzz_1e21_V_per_m2": 19.7, "asymmetry": 0.04, "isotope": "33S", "quadrupole_coupling_size_MHz": 33.1, "highest_NQR_line_MHz": 16.5}, "S2": {"Vzz_1e21_V_per_m2": 21.9, "asymmetry": 0.0, "isotope": "33S", "quadrupole_coupling_size_MHz": 36.8, "highest_NQR_line_MHz": 18.4}, "S3": {"Vzz_1e21_V_per_m2": 21.2, "asymmetry": 0.03, "isotope": "33S", "quadrupole_coupling_size_MHz": 35.5, "highest_NQR_line_MHz": 17.8}}}, "structure": {"cell": {"a": 6.714, "b": 6.849, "c": 9.3, "beta": 108.32}, "sites": [["Rb", "2e", 0.1904, 0.25, 0.4189], ["Ba", "2e", 0.2811, 0.25, 0.9633], ["As", "2e", 0.6836, 0.25, 0.7862], ["S", "2e", 0.8379, 0.25, 0.0332], ["S", "2e", 0.9042, 0.25, 0.6615], ["S", "4f", 0.517, 0.0039, 0.2627]], "relaxed_in": "r²SCAN+rVV10", "starting_structure": "a calculated one from the Alexandria database"}, "ground_state": {"method": "r²SCAN+rVV10", "program": "dft", "energy_above_hull_meV_per_atom": 0, "magnetic_order": "none"}, "notes_on_the_results": {"notes": ["By Löwdin's projections, As's p orbital along the axis of Vzz holds 0.91 electrons, and the two across it 0.92 each on average. These counts move charge from anions to cations, so they compare only between sites with like neighbours, and to about 0.03 electron. In our tests an imbalance of under 0.2 electron followed the gradient poorly."]}, "run_times": {"this_property": ["r²SCAN+rVV10 single point with electric field gradients (14 atoms, 96 k-points): 12 s on 16 vCPUs (AMD EPYC).", "r²SCAN+rVV10 single point (14 atoms, 96 k-points): 17 s on 16 vCPUs (Intel Xeon).", "Together these used 7.7 vCPU-minutes."]}}